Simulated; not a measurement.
{"formula": "YAsS", "space_group": "Pnma", "property": "vacancy", "of": {"defect": "As vacancy", "charge": 0}, "method": {"name": "r²SCAN supercell, relaxed in a fixed cell", "program": "dft", "known_error": "In 25 pure metals the vacancy's energy was 0.3 eV from the measured one on average and up to 1.1 eV off; no alloy or metallic compound was checked, and of magnetic compounds only two oxides, whose O vacancies were 0.3 and 0.9 eV too high."}, "notes": ["It is in a supercell of 96 atoms that repeats every 10.8 Å.", "In the compound the chemical potential of As is at most its element's, and wherever it is lower, the vacancy costs less by as much."], "caution": "The crystal's structure or ground state is in some doubt; see the notes after the results.", "values": {"formation_energy_with_its_atom_put_in_its_element_eV": 1.14, "the_same_with_no_atom_moved_eV": 1.4, "element_as": "black As (space group Cmce, not its usual form)", "change_of_net_moment_muB": 0.0}, "structure": {"cell": {"a": 17.017, "b": 3.816, "c": 3.847}, "sites": [["Y", "4c", 0.1457, 0.25, 0.2354], ["As", "4c", 0.0013, 0.25, 0.7179], ["S", "4c", 0.313, 0.25, 0.2379]], "relaxed_in": "r²SCAN", "starting_structure": "a calculated one from the Open Quantum Materials Database"}, "ground_state": {"method": "r²SCAN", "program": "dft", "energy_above_hull_meV_per_atom": 0, "magnetic_order": "none"}, "notes_on_the_results": {"notes": ["Relaxing moves the nearest atoms: 4 As by 0.04 Å inwards on average.", "A learned potential (PET-OMat) gave DFT its first guess, and found no other low minimum by pushing the atoms around this vacancy.", "The remaining notes are on the crystal's structure and ground state.", "The ground state's bands, in r²SCAN, touch or overlap only slightly, and that functional can close a real gap."]}, "run_times": {"this_property": ["The learned potential PET-OMat, relaxations of a supercell with a vacancy (95 atoms, 1 defect position): 32 s on 16 vCPUs (AMD EPYC).", "r²SCAN relaxation in a fixed cell, 3 runs (8 k-points): from 66 s (96 atoms, 5 steps) to 1.7 min (95 atoms, spin-polarised, 5 steps) on 16 vCPUs (AMD EPYC), summing to 3.9 min.", "r²SCAN single point, 6 runs: from 71 s (95 atoms, 8 k-points, spin-polarised) to 4.3 min (95 atoms, 32 k-points, spin-polarised) on 16 vCPUs (AMD EPYC), summing to 14 min.", "r²SCAN single point, 2 runs (12 atoms): 12 s (64 k-points) and 25 s (256 k-points) on 4 vCPUs (AMD EPYC).", "Together these used 5.0 vCPU-hours.", "Its runs, timed or not, include those on the perfect crystal, but not any shared ones behind its element's energy."]}}